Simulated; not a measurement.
{"fragment": "SiHCl2", "formula": "SiHCl2", "face": "Ir(111)", "about": "Part of a network of reactions for the thermal atomic layer deposition of Ir on itself. The slab was cut from the crystal at rev-vdW-DF2's lattice (a = 3.859 Å), and is 11.1 Å thick, with its lowest 67% of atoms held. In rev-vdW-DF2's tests of this slab with Cl, CO and an adatom, a finer k-mesh than the energies' moved an energy of adsorption by up to 0.02 eV (1.0%), a wider cell (where the site was the same) by 0.05 eV (2.3%), and more held layers by 0.06 eV (2.9%), where the percentages are of those energies' mean size.", "method": "Plane-wave PAW DFT. rev-vdW-DF2 made the structures and vibrations, from starts that learned potentials proposed, and r²SCAN+rVV10, optB88-vdW and RPBE are single points on those structures. optB88-vdW is close kin to rev-vdW-DF2, so their agreement shows little, and RPBE has no dispersion, so it binds large fragments too weakly. A star marks what is adsorbed. Each fragment is alone in its cell on a clean face, where a film that grows is crowded and rough. Energies are electronic, with no zero-point energy unless they say so. The slab is Ir96, with its lowest 64 atoms held, in a cell of 1.03 nm² by 27.5 Å, with a dipole correction. Its k-mesh is 2×2 shifted for structures and 3×3 shifted for energies, which are extrapolated from a Gaussian smearing of 0.2 eV. Each energy had a search for lower electronic states. rev-vdW-DF2's also tested for a magnet, and the other methods have spin only where it found one. Free molecules and solids were relaxed in rev-vdW-DF2 too, in cells and meshes of their own, and each method has one cutoff for them and the slab. Atoms count as bonded within 1.22 times the sum of their covalent radii plus 0.1 Å, and hollows of different stacking aren't told apart. Wavenumbers are with the slab held still, so by the reduced mass the stretch of a bond to one of its atoms is too low, by up to about half where that atom is much the lighter.", "search": "The learned potential PET-MAD relaxed 112 starts, which were made by docking it at random sites. It then tried 64 changes to the lowest. Another learned potential relaxed 144 more starts. DFT relaxed 5 of the proposed structures.", "known_errors": ["Against 9 binding energies of H, O and small molecules on Ru, Rh and Ir, derived from measurements, the mean absolute error was 0.33 eV (29% of the mean size) in rev-vdW-DF2, 0.49 (43%) in r²SCAN+rVV10, 0.33 (29%) in optB88-vdW and 0.29 (25%) in RPBE. In rev-vdW-DF2, all of them were too strong. RPBE's error is mostly that of NH₃ and two alkanes, which it binds too weakly or not at all. In rev-vdW-DF2, 7 differences between them of over 0.2 eV (0.61 on average) were 25% off, and 100% had the right sign. So rev-vdW-DF2 missed our pass mark (0.2 eV and 25%, with differences under 50% off and 85% right in sign). Trends between faces are barely tested. No measured case had a halogen, a precursor or a large ligand, or was on Mo or a compound.", "A random 75 early fragments were searched again, about three times as hard and from another seed. In rev-vdW-DF2 that found a state over 0.1 eV lower (3% of a mean formation energy) in 6 of them, by at most 0.8 eV. The larger ones among them had had about 50 to 65 starts on PET-MAD, where later ones have 112."], "first_starts_that_became_something_else_on_PET-MAD": {"SiCl2* + H*": 70, "SiHCl* + Cl*": 9, "SiCl* + Cl* + H*": 6, "2 Cl* + H* + Si*": 3}, "formation_energy_eV": {"reaction": "2 HCl(g) + SiH4(g) → SiHCl2* + 2.5 H2(g)", "rev-vdW-DF2": -3.33, "r²SCAN+rVV10": -3.68, "optB88-vdW": -3.36, "RPBE": -2.21, "range": "1.47 eV, 47% of their mean size (0.35 eV without RPBE)", "signs": "agree"}, "in_rev-vdW-DF2": {"bonded": "Si to 1 Ir; Cl to 1 Ir", "bonds_to_the_slab_Å": {"Si2–Ir(s)": [2.29], "Cl4–Ir(s)": [2.5]}, "own_bonds_Å": {"Cl1–Si2": 2.08, "Si2–H3": 1.49, "Si2–Cl4": 2.22}, "bader_charge_e": 0.43, "bader_charges_e": {"Cl1": -0.73, "Si2": 2.35, "H3": -0.61, "Cl4": -0.58}, "work_function_eV": {"clean": 5.75, "with_it": 5.6}, "d_band_centre_of_the_bonded_atoms_when_clean_eV": -2.13, "largest_move_of_a_slab_atom_Å": 0.11, "wavenumbers_cm-1": "28 50 77 112 174 182 323 361 506 684 747 2155", "poses_and_their_eV_above_it_on_the_structures_mesh": [["Si to 1 Ir; Cl to 1 Ir", 0.0], ["Cl to 1 Ir (×2); Si to 1 Ir", 0.02]], "structure_Å": "Cl1 0.00 0.00 3.43; Si2 -1.20 -1.32 2.37; H3 -2.36 -1.60 3.26; Cl4 -0.11 -3.24 2.55; Ir(s) -1.41 -1.01 0.10; Ir(s) -0.02 -3.40 0.07"}, "run_times": ["a search for a fragment's poses with the learned potential PET-MAD (100 atoms): 643 s on 16 vCPUs (AMD EPYC).", "relaxations with a learned potential, and not DFT (100 atoms): 20 s on one shared H100.", "rev-vdW-DF2 relaxation of a slab, 6 runs (96 to 100 atoms): 58 to 699 s each on 16 vCPUs (AMD EPYC, Intel Xeon).", "rev-vdW-DF2 single point on a slab, with a search for lower electronic states, 4 runs (96 to 100 atoms): 30 to 904 s each on 16 vCPUs (AMD EPYC).", "r²SCAN+rVV10 single point on a slab, with a search for lower electronic states, 2 runs (96 to 100 atoms): 206 to 357 s each on 16 vCPUs (AMD EPYC, Intel Xeon).", "optB88-vdW single point on a slab, with a search for lower electronic states, 2 runs (96 to 100 atoms): 52 to 211 s each on 16 vCPUs (AMD EPYC, Intel Xeon).", "RPBE single point on a slab, with a search for lower electronic states, 2 runs (96 to 100 atoms): 39 to 60 s each on 16 vCPUs (AMD EPYC).", "rev-vdW-DF2 force constants of an adsorbate by finite differences in the DFT code (100 atoms): 1,260 s on 16 vCPUs (Intel Xeon)."]}